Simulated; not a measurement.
{"formula": "CaPb3S4", "space_group": "Cmmm", "property": "relaxed structure and formation energy", "method": {"name": "r²SCAN+rVV10", "program": "dft"}, "notes": ["A learned potential took the relaxation's first steps, and DFT finished it. No distortion of lower symmetry was looked for, except any that an order of spins or orbitals brings, so the crystal may be unstable against one.", "The values with spin–orbit coupling rest on a further run, with no atom moved. All the others leave it out. In our tests on four compounds of Pb, formation energies lay 0.12 eV per atom below measured enthalpies on average without the coupling, and 0.03 below with it.", "The hull is built from a list of measured and predicted phases of these elements, in the same method. Most of those were relaxed by a learned potential and then loosely by DFT, which in a few left the potential's cell as it was.", "Without spin–orbit coupling, which lowers free atoms of Tl, Pb, Bi and Po, the cohesive energy is too high.", "A label such as Pb1 counts that element's sites, in the structure's order.", "The formation energy is relative to fcc Ca, fcc Pb and orthorhombic S₈.", "Our list of phases has no other structure of this formula, so none was compared.", "Its two gaps alone don't show whether spin–orbit coupling has inverted the bands.", "Without spin–orbit coupling, the gap in r²SCAN+rVV10 of a compound of Pb, Bi or Po can be far wider than the real one, as it is in PbTe and Bi₂Te₃.", "With spin–orbit coupling a gap in r²SCAN+rVV10 is usually too narrow, unless the bands are inverted, so it needn't be nearer the real one than the gap without."], "structure": {"cell": {"a": 8.346, "b": 11.77, "c": 4.151}, "sites": [["Ca", "2a", 0, 0, 0], ["Pb", "2b", 0.5, 0, 0], ["Pb", "4f", 0.25, 0.25, 0.5], ["S", "4h", 0.2391, 0, 0.5], ["S", "4i", 0, 0.2441, 0]], "relaxed_in": "r²SCAN+rVV10", "before_relaxation": {"source": "a calculated one from the Alexandria database", "space_group": "Cmmm", "cell": {"a": 8.417, "b": 11.877, "c": 4.191}, "sites": [["Ca", "2a", 0, 0, 0], ["Pb", "2b", 0.5, 0, 0], ["Pb", "4f", 0.25, 0.25, 0.5], ["S", "4h", 0.239, 0, 0.5], ["S", "4i", 0, 0.2439, 0]]}}, "values": {"formation_energy_eV_per_atom": -1.11, "energy_above_hull_meV_per_atom": 15, "cohesive_energy_eV_per_atom": 4.09, "band_gap_eV": 0.81, "gap_is_direct": false, "least_direct_gap_eV": 0.86, "density_g_per_cm3": 6.43, "volume_Å3_per_atom": 25.49, "magnetic_order": "none", "formation_energy_with_spin_orbit_eV_per_atom": -1.017, "band_gap_with_spin_orbit_eV": 0.18, "least_direct_gap_with_spin_orbit_eV": 0.22, "dimensions_of_bonding": 3, "is_polar": false, "nearest_neighbours_Å": {"Ca–S": 2.87, "Pb–S": 2.94}, "neighbours": {"Ca": "6 S (2 at 2.87 and 4 at 2.88 Å) [CaS₆ octahedron]", "Pb1": "6 S at 3.01 Å [PbS₆ octahedron]", "Pb2": "6 S at 2.94 Å [PbS₆ octahedron]", "S1": "2 Ca at 2.88 Å and 4 Pb (2 at 2.94 and 2 at 3.01 Å)", "S2": "1 Ca at 2.87 Å and 5 Pb (4 at 2.94 and 1 at 3.01 Å)"}, "lowest_mixture_of_other_formulas": [{"formula": "PbS", "space_group": "Fm-3m", "share_of_atoms": 0.75, "formation_energy_eV_per_atom": -0.671, "structure_is_from": "the Materials Project"}, {"formula": "CaS", "space_group": "Fm-3m", "share_of_atoms": 0.25, "formation_energy_eV_per_atom": -2.485, "structure_is_from": "the Materials Project"}], "energy_above_that_mixture_meV_per_atom": 15}, "notes_on_the_results": {"notes": ["Through its 6 S, Ca shares edges with 2 Ca and 10 Pb, and corners with 6 Pb. Through its 6 S, Pb1 shares edges with 2 Ca and 10 Pb, and corners with 6 Ca. Through its 6 S, Pb2 shares edges with 4 Ca and 8 Pb, and corners with 6 Pb (Pb–S–Pb 176 to 177°).", "The relaxed crystal is itself among the listed phases, one from Alexandria.", "No moments survive from a start with parallel spins.", "The band gap is indirect, from Γ to the zone-boundary point k = (0, 1, 0.5). The least direct gap lies at Γ. Here k is in the reciprocal axes of the conventional cell."], "on_the_method": {"known_error": "On compounds with a large volume per atom in our tests, it missed measured formation enthalpies by 0.06 eV per atom and volumes by 1.7% on average. Its competing phases and elements may have used any of our builds. Put on one zero, their energies agreed within 0.13 meV per atom in nine of ten, but about one magnetic run in fifty ended in another state."}}, "run_times": {"relaxation_and_ground_state": ["The learned potential PET-MAD, first guess at the structure, which DFT may not use (8 atoms): 9 s on 4 vCPUs (AMD EPYC).", "r²SCAN+rVV10 single point, 2 runs (8 atoms, 54 k-points): 8 s and 13 s (spin-polarised) on 4 vCPUs (Intel Xeon).", "r²SCAN+rVV10 relaxation, 2 runs (8 atoms): 15 s (96 k-points, 6 steps) and 16 s (225 k-points, 4 steps) on 16 vCPUs (Intel Xeon).", "r²SCAN+rVV10 single point with band energies (8 atoms, 120 k-points, bands at 124 k-points): 12 s on 16 vCPUs (Intel Xeon).", "r²SCAN+rVV10 single point with band energies (8 atoms, 120 k-points, bands at 8 k-points): 10 s on 4 vCPUs (Intel Xeon).", "r²SCAN+rVV10+SOC single point with band energies, 2 runs (8 atoms, 54 k-points): 9 s (bands at 8 k-points) and 12 s (with a search for the band edges over many further k-points) on 16 vCPUs (Intel Xeon).", "Together these used 20 vCPU-minutes."]}}